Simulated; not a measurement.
{"formula": "Sc3TiGa12", "space_group": "P4/mmm", "property": "Bader charges", "method": {"name": "r²SCAN, with Bader's analysis of the density", "program": "our DFT code", "known_error": "In our tests on over 100 crystals, our DFT code's and VASP's mean charges of an element differed by 0.01 e in the median, and by about 0.3 e at most, in perchlorates, where our DFT code's match a calculation with all the electrons."}, "notes": ["Sites are numbered by element in the order of the structure's list, and are given only where an element's atoms differ by 0.05 e or more.", "A Bader charge is not an oxidation state: in a salt it's usually smaller, and in an alloy it also counts how the atoms share the space.", "Our own script averages the atoms' charges, and gives any maximum of the density on a bond between two like atoms of a non-metal or metalloid to those atoms.", "Electrons between the atoms, as in an electride, count as an atom's unless the density has a maximum there."], "values": {"mean_charges_e": {"Sc": 1.39, "Ti": 1.19, "Ga": -0.45}, "charges_of_unlike_sites_e": {"Ga1": -0.47, "Ga2": -0.38, "Ga3": -0.47, "Ga4": -0.45, "Ga5": -0.44}, "mean_basin_volumes_Å3": {"Sc": 11.1, "Ti": 11.4, "Ga": 18.3}}, "structure": {"cell": {"a": 4.043, "c": 16.14}, "sites": [["Sc", "1a", 0, 0, 0], ["Sc", "2g", 0, 0, 0.2543], ["Ti", "1b", 0, 0, 0.5], ["Ga", "1c", 0.5, 0.5, 0], ["Ga", "1d", 0.5, 0.5, 0.5], ["Ga", "2h", 0.5, 0.5, 0.2527], ["Ga", "4i", 0, 0.5, 0.1266], ["Ga", "4i", 0, 0.5, 0.3799]], "relaxed_in": "r²SCAN", "starting_structure": "a calculated one from the Alexandria database"}, "ground_state": {"method": "r²SCAN", "program": "our DFT code", "energy_above_hull_meV_per_atom": 16, "magnetic_order": "none"}, "run_times": {"this_property": ["Our DFT code, r²SCAN single point with Bader charges (16 atoms, 864 k-points): 24 s on 16 vCPUs (AMD EPYC)."]}}